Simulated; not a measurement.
{"formula": "La3Zn2Ge4", "space_group": "C2/m", "property": "optical response and colour of a metal", "method": {"name": "r²SCAN", "program": "dft", "known_error": "In our tests on 21 metals, its reflectance near 633 nm missed the measured one by 4 percentage points in the median, but by 19 to 28 in copper, TiN and AuAl₂, and in an earlier test by 38 in VN."}, "notes": ["The spectrum is that of independent particles, without local fields or spin–orbit coupling. The free electrons' damping isn't calculated, but taken as 0.1 eV. The transitions between bands are smeared by 0.1 eV, and their lifetimes, which would smooth peaks and dips, are left out.", "A reflectance is a flat surface's at normal incidence, and the colour is that of its mirror reflection in daylight. They and ε are means over polarisations. The film is free-standing and has that mean ε, and the sunlight is AM1.5G. The sphere is far smaller than the wavelength, and a value for a range is a mean over photon energy. The dip is the lowest clear local minimum from 390 to 750 nm, and its place is only rough.", "r²SCAN misplaces the f levels of La, so the transitions from or to them are unreliable.", "The lowest plasmon is taken as the first energy at which ε₁ rises through zero with an ε₂ under 2, or under 5 if that zero is sharp. The strongest peak of energy loss can lie far higher. Over 8 eV ε₁ often grazes zero, so the plasmon can be many eV wide, and another zero could have counted. Its energy hasn't been tested against measurement."], "structure": {"cell": {"a": 11.495, "b": 4.271, "c": 8.542, "beta": 98.54}, "sites": [["La", "2a", 0, 0, 0], ["La", "4i", 0.3354, 0, 0.3296], ["Zn", "4i", 0.3927, 0, 0.7222], ["Ge", "4i", 0.0629, 0, 0.3912], ["Ge", "4i", 0.2832, 0, 0.9436]], "relaxed_in": "r²SCAN", "starting_structure": "a calculated one from the Alexandria database"}, "values": {"unscreened_plasma_energy_of_free_electrons_eV": 3.14, "least_unscreened_plasma_energy_over_polarisations_eV": 2.54, "polarisation_of_plasmon_and_onset": "in the direction in which the crystal conducts best", "lowest_plasmon_eV": 13.77, "interband_onset_eV": null, "reflectance_percent": {"450 nm": 42, "550 nm": 47, "633 nm": 51, "650 nm": 52}, "permittivity_at_633_nm": {"ε1": 0.23, "ε2": 18}, "dip_in_reflectance": {"wavelength_nm": 460, "reflectance_percent": 42}, "interband_ε2": {"0.5 eV": 27, "0.75 eV": 28, "1 eV": 29, "1.25 eV": 27, "1.5 eV": 25, "2 eV": 17, "3 eV": 14, "5 eV": 8.0}, "colour_CIELAB": {"L*": 74, "a*": 2, "b*": 6, "C*": 6}, "sunlight_absorbed_by_an_opaque_piece_percent": 48, "daylight_through_a_10_nm_film_percent": 29, "width_of_hyperbolic_range_eV": 0.0, "absorption_of_a_small_sphere_in_water_um2_per_um3": {"400 to 700 nm": 15, "700 to 1350 nm": 5.1}, "mean_interband_ε2_from_800_to_2500_nm": 27}, "ground_state": {"method": "r²SCAN", "program": "dft", "energy_above_hull_meV_per_atom": 0, "magnetic_order": "none"}, "notes_on_the_results": {"notes": ["The free electrons' plasma energy is 3.14 eV (3.4 at 21° from c, 3.4 along b and 2.5 at 30° from a). The plasmon is given for light polarised in the direction in which the crystal conducts best. That polarisation's ε₁ first rises through zero at 0.63 eV, but with an ε₂ of 23 that is too damped to count as a plasmon. The lowest zero that is sharp, or has little loss, is the plasmon at 13.77 eV.", "Up to 8 eV, the mean ε₂ of the transitions between bands has a local peak of 16 at 3.2 eV. For light polarised in the direction in which the crystal conducts best, the ε₂ of the transitions between bands is already over 1 at 0.3 eV, the lowest energy that is looked at, so no onset is given. A clear window, in which it stays under 1 just above the plasmon, is looked for only where the plasmon lies under 5 eV.", "At 633 nm, by axis, ε is −1.5 + 22i at 10° from c, 1.1 + 18i along b and 1.1 + 15i at 19° from a. Depending on the polarisation, the reflectance runs from 46 to 57%, a contrast of 11 points.", "The absorption of a small sphere of it in water has no strong, clear peak between 0.5 and 5 eV, but rises to 63 μm² per μm³ by 5 eV. The sphere's plasmon needs ε₁ near −3.5 and a small ε₂.", "From 3.22 eV to 4.35 eV, ε₁ is negative for one polarisation and positive for another, and that is the widest of several such stretches. But to count as hyperbolic it has to be larger in size than ε₂ in both, and no such range is 0.05 eV wide. Within that stretch it comes nearest at 3.80 eV, where ε is −4.1 + 15i at 33° from c and 2.9 + 11i at 42° from a."]}, "run_times": {"this_property": ["r²SCAN single point with independent-particle optics (9 atoms, 300 k-points, 153 bands, k·p interpolation between the k-points): 2.3 min on 4 vCPUs (AMD EPYC)."]}}